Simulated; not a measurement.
{"formula": "Ge2ON2", "space_group": "Cmc2_1", "property": "band gap", "method": {"name": "HSE06, without phonons or spin–orbit coupling, but for the values that name the coupling", "program": "dft", "known_error": "In our tests on crystals other than halides to which it gave 4 to 6 eV, HSE06 missed 14 measured band gaps by 0.4 eV on average, nearly always too narrow, and 28 edges of absorption by as much, either way."}, "notes": ["The remaining notes are on the crystal's structure and ground state.", "A crystal with this formula and space group has been made, but this one began from another, predicted structure, and needn't have the same arrangement of atoms."], "caution": "The crystal's structure or ground state is in some doubt; see the notes after the results.", "values": {"band_gap_eV": 4.12, "gap_type": "direct", "valence_top_at": "Γ", "conduction_bottom_at": "Γ", "least_direct_gap_eV": 4.12, "band_gap_with_spin_orbit_eV": 4.12}, "structure": {"cell": {"a": 3.063, "b": 17.633, "c": 4.84}, "sites": [["Ge", "4a", 0, 0.0574, 0], ["Ge", "4a", 0, 0.2912, 0.3066], ["O", "4a", 0, 0.0337, 0.3534], ["N", "4a", 0, 0.227, 0.6127], ["N", "4a", 0, 0.3901, 0.4238]], "relaxed_in": "r²SCAN", "starting_structure": "a calculated one from the Alexandria database"}, "ground_state": {"method": "r²SCAN", "program": "dft", "energy_above_hull_meV_per_atom": 34, "band_gap_eV": 3.08, "magnetic_order": "none"}, "notes_on_the_results": {"notes": ["Spin–orbit coupling doesn't change the gap in r²SCAN on this structure, and so is taken not to change HSE06's.", "The remaining notes are on the crystal's structure and ground state.", "The crystal's relaxation moved far from the starting structure.", "Another structure of this formula, a measured one (COD 1001224) in space group Cmc2_1 too but with its atoms arranged differently, lies 30 meV per atom below the crystal."]}, "run_times": {"this_property": ["HSE06 single point with band energies (10 atoms, 48 k-points, bands at 1 k-point): 10 s on 16 vCPUs (AMD EPYC).", "r²SCAN+SOC single point with band energies (10 atoms, 80 k-points, with a search for the band edges over many further k-points): 18 s on 16 vCPUs (AMD EPYC).", "Together these used 7.5 vCPU-minutes.", "Of these, the runs added for a study of the band edges with spin–orbit coupling (methods run: r²SCAN+SOC) used 4.8 vCPU-minutes.", "A calculation may also rest on runs that weren't added for it."]}}